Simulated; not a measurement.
{"formula": "Rb2KHoF6", "space_group": "P2_1/c", "property": "large polarons", "method": {"name": "r²SCAN, by Fröhlich's model and Feynman's solution of it, from the band masses, the Born charges and the vibrations at Γ", "program": "our DFT code", "known_error": "In our tests on six simple semiconductors and halides, the electrons' coupling lay within 20% of the value that follows from measurements in five (listed by Devreese, arXiv:cond-mat/0004497) and was half of it in CuCl (whose measured phonon we took from memory), and holes, edges of d or f bands and compounds of Pb, Bi or Po weren't tested; none of those tests used our PAW files with 4f in the core."}, "notes": ["With 4f held in the core, the band edges are those of the other electrons, and the real crystal may have a 4f level between them.", "Masses are in electron masses, at the polar phonons' energy from each band edge, and α is the Fröhlich coupling. The model leaves out short-range forces, which can trap a carrier whatever its α.", "Here k is in the reciprocal vectors of the cell that is given.", "The remaining notes are on the crystal's structure and ground state.", "Ho is calculated as trivalent, with its 4f electrons held in the core, so their moment and levels are left out. Its PAW file is pslibrary's, regenerated with an added f projector that was set by agreement with VASP.", "The gap in r²SCAN is usually too narrow, but the 4f levels that are left out, above all Pr's and Tb's, can really lie inside a wide gap, and make the real one narrower still."], "structure": {"cell": {"a": 6.458, "b": 6.621, "c": 11.185, "beta": 124.97}, "sites": [["Rb", "4e", 0.2357, 0.0447, 0.7485], ["K", "2a", 0, 0, 0], ["Ho", "2d", 0.5, 0, 0.5], ["F", "4e", 0.1911, 0.1859, 0.4591], ["F", "4e", 0.2656, 0.7356, 0.4471], ["F", "4e", 0.3628, 0.0358, 0.2743]], "relaxed_in": "r²SCAN", "starting_structure": "a calculated one from the Open Quantum Materials Database"}, "values": {"electron_frohlich_coupling": 5.85, "electron_polaron_binding_meV": null, "electron_polaron_mass_m_e": null, "hole_frohlich_coupling": 38.1, "hole_polaron_binding_meV": null, "hole_polaron_mass_m_e": null, "mean_longitudinal_polar_phonon_meV": 31}, "ground_state": {"method": "r²SCAN", "program": "our DFT code", "energy_above_hull_meV_per_atom": 0, "magnetic_order_without_4f_moments": "none"}, "notes_on_the_results": {"notes": ["ε∞ is 2.00 and ε₀ is 7.56, and 1/ε∞ − 1/ε₀, as a mean over directions, is 0.367. The longitudinal polar modes that screen most lie between 12 and 55 meV. One mean stands for them only roughly.", "Electrons, at Γ: the conductivity mass is 0.53, and α uses ⟨√m⟩² = 0.53. Summed over the polar modes, α is 5.85, and with a mean phonon of 31 meV the length √(ħ/2mω) is 15.2 Å. The polaron is bound by 202 meV, and its mass is 3.3. The polaron's binding and mass count as no value, since so strongly coupled a carrier may well trap itself and hop, which a large polaron's model doesn't describe.", "Holes, at the zone-boundary point k = (0, 0.5, 0.5): the conductivity mass is 18, and α uses ⟨√m⟩² = 22, over 2 bands. Summed over the polar modes, α is 38.10, and with a mean phonon of 31 meV the length √(ħ/2mω) is 2.4 Å. The polaron is bound by 4850 meV, and its mass is 1300000. With the band's anisotropy, the coupling is taken to add to the polaron's mass as α = 43.99 would in a round band. The bands' mixing, which is left out, would make the polaron heavier. By direction and band, the masses run from about 7.2 to 55 or more, so one mass stands for them only roughly. The polaron's binding and mass count as no value, since so strongly coupled a carrier may well trap itself and hop, which a large polaron's model doesn't describe."]}, "run_times": {"this_property": ["Our DFT code, r²SCAN DFPT Γ-point phonons, permittivity and Born charges with their ground state (20 atoms, 24 k-points): 13 min on 16 vCPUs (Intel Xeon).", "Our DFT code, r²SCAN single point with band energies, 2 runs (20 atoms, 24 k-points, bands at 105 k-points): 10 to 25 s each on 16 vCPUs.", "Together these used 3.6 vCPU-hours."]}}